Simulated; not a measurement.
{"material": "amorphous Y₁O₁.₀₉N₀.₂₇ on 4H-SiC", "family": "amorphous insulators on GaN and silicon carbide", "design": {"channel": "4H-SiC", "host": "Y", "guest": null, "share": 0.3, "nitrogen": 0.2}, "what": "one periodic stack of amorphous Y₁O₁.₀₉N₀.₂₇ and 4H-SiC(0001), with two interfaces", "formula": "Y39C120H24N13O51Si120", "method": "Quenched from the melt with the learned potential PET-MAD, and partly relaxed in r²SCAN with the channel's inner planes held. The barriers use this stack's line-up, HSE06 edges for the channel, and dielectric-dependent PBE0 edges for the vibrating glass. The channel is two mirrored halves, whose backs are capped with hydrogen and face each other across a gap.", "check_against_measurements": {"summary": "Barriers for holes were compared with 18 photoemission values from three groups, mostly of simple oxides on GaN. A change of insulator within one group's values was 0.63 eV off, against 1.03 eV for predicting no change, but among the metal oxides alone it was hardly better than predicting no change. Barriers for electrons failed the same check (1.6 eV off, no better than no change), and oxynitrides, the interface's own dipole and the other properties are unchecked.", "properties": {"barrier for holes": {"bar": "missed, with an error in a change of 0.63 eV, where 0.5 was allowed and predicting no change gives 1.03", "least_change_taken_as_resolved": "0.65 eV"}}, "failed": {"barrier for electrons": "an error in a change of 1.63 eV, against a bar of 0.50 and 1.60 for predicting no change"}}, "known_limit": "Against 12 measured cases on GaN and SiC, ten of this method's conduction edges were within about 0.8 eV, as often high as low. MgO's was about 3 eV too low, and that of an oxide of Al and Ti 1.5 eV too high. So a change in the barrier for electrons between insulators was no better than predicting none.", "caveats": ["By our own rule, a cell is partly crystallised if its cations' strongest Bragg peak is over half a perfect crystal's. Glassy ones have 0.15 to 0.4 of it, and some lie between.", "The hybrid's gaps of these glasses can miss those of real films by about 2 eV either way. Silica's is 9.9 eV against a measured 8.9 (Afanas'ev and Stesmans, 2000), and MgO's barriers on GaN are 2.3 eV for holes and 0.1 for electrons, against a measured 1.2 and 2.8 (Supardan and colleagues, 2019)."], "quench_ps": 13.8, "partly_crystallised": false, "strongest_bragg_peak_of_the_cations": 0.479, "barriers_ev": {"electrons": -0.67, "holes": 1.332}, "r2scan_gap_at_one_k_point_ev": 0.698, "largest_force_left_ev_angstrom": 0.079, "structure_from_learned_potential": {"lattice_angstrom": [[9.228, 5.328, 0.0], [-9.228, 5.328, 0.0], [0.0, 0.0, 45.302]], "sites_fractional": [["Si", 0.9969, 0.501, 0.6054], ["Si", 0.1635, 0.8441, 0.609], ["Si", 0.9993, 0.0075, 0.6063], ["Si", 0.1664, 0.3317, 0.6079], ["Si", 0.3277, 0.6657, 0.6067], ["Si", 0.3408, 0.1709, 0.6044], ["Si", 0.4988, 0.5049, 0.6089], ["Si", 0.6695, 0.8354, 0.6037], ["Si", 0.4952, 0.9942, 0.6036], ["Si", 0.6653, 0.3341, 0.6027], ["Si", 0.8328, 0.6703, 0.6037], ["Si", 0.8231, 0.1629, 0.605], ["C", 0.1639, 0.6711, 0.5928], ["C", 0.3323, 0.0004, 0.5908], ["C", 0.1703, 0.1693, 0.5916], ["C", 0.331, 0.5008, 0.5927], ["C", 0.4976, 0.8289, 0.5909], ["C", 0.5016, 0.3405, 0.5908], ["C", 0.6637, 0.6665, 0.5908], ["C", 0.832, 0.0028, 0.5902], ["C", 0.6605, 0.1648, 0.5898], ["C", 0.8331, 0.5014, 0.5903], ["C", 0.9987, 0.8389, 0.5912], ["C", 0.9972, 0.3321, 0.5924], ["Si", 0.1663, 0.6678, 0.5506], ["Si", 0.3323, 0.9996, 0.5496], ["Si", 0.1673, 0.1673, 0.5501], ["Si", 0.333, 0.5, 0.5507], ["Si", 0.4991, 0.8318, 0.5495], ["Si", 0.4998, 0.3352, 0.5496], ["Si", 0.6662, 0.6661, 0.5495], ["Si", 0.8335, 0.0006, 0.5493], ["Si", 0.6655, 0.1661, 0.5489], ["Si", 0.8338, 0.501, 0.549], ["Si", 1.0, 0.8343, 0.55], ["Si", 0.0, 0.3331, 0.5503], ["C", 0.1667, 0.5, 0.5356], ["C", 0.3333, 0.8333, 0.5356], ["C", 0.1667, 1.0, 0.5356], ["C", 0.3333, 0.3333, 0.5356], ["C", 0.5, 0.6667, 0.5356], ["C", 0.5, 0.1667, 0.5356], ["C", 0.6667, 0.5, 0.5356], ["C", 0.8333, 0.8333, 0.5356], ["C", 0.6667, 1.0, 0.5356], ["C", 0.8333, 0.3333, 0.5356], ["C", 0.0, 0.6667, 0.5356], ["C", 0.0, 0.1667, 0.5356], ["Si", 0.1667, 0.5, 0.4938], ["Si", 0.3333, 0.8333, 0.4938], ["Si", 0.1667, 1.0, 0.4938], ["Si", 0.3333, 0.3333, 0.4938], ["Si", 0.5, 0.6667, 0.4938], ["Si", 0.5, 0.1667, 0.4938], ["Si", 0.6667, 0.5, 0.4938], ["Si", 0.8333, 0.8333, 0.4938], ["Si", 0.6667, 1.0, 0.4938], ["Si", 0.8333, 0.3333, 0.4938], ["Si", 0.0, 0.6667, 0.4938], ["Si", 0.0, 0.1667, 0.4938], ["C", 0.1667, 0.6667, 0.4798], ["C", 0.3333, 0.0, 0.4798], ["C", 0.1667, 0.1667, 0.4798], ["C", 0.3333, 0.5, 0.4798], ["C", 0.5, 0.8333, 0.4798], ["C", 0.5, 0.3333, 0.4798], ["C", 0.6667, 0.6667, 0.4798], ["C", 0.8333, 0.0, 0.4798], ["C", 0.6667, 0.1667, 0.4798], ["C", 0.8333, 0.5, 0.4798], ["C", 0.0, 0.8333, 0.4798], ["C", 0.0, 0.3333, 0.4798], ["Si", 0.1667, 0.6667, 0.4382], ["Si", 0.3333, 0.0, 0.4382], ["Si", 0.1667, 0.1667, 0.4382], ["Si", 0.3333, 0.5, 0.4382], ["Si", 0.5, 0.8333, 0.4382], ["Si", 0.5, 0.3333, 0.4382], ["Si", 0.6667, 0.6667, 0.4382], ["Si", 0.8333, 0.0, 0.4382], ["Si", 0.6667, 0.1667, 0.4382], ["Si", 0.8333, 0.5, 0.4382], ["Si", 0.0, 0.8333, 0.4382], ["Si", 0.0, 0.3333, 0.4382], ["C", 1.0, 0.5, 0.4244], ["C", 0.1667, 0.8333, 0.4244], ["C", 0.0, 0.0, 0.4244], ["C", 0.1667, 0.3333, 0.4244], ["C", 0.3333, 0.6667, 0.4244], ["C", 0.3333, 0.1667, 0.4244], ["C", 0.5, 0.5, 0.4244], ["C", 0.6667, 0.8333, 0.4244], ["C", 0.5, 1.0, 0.4244], ["C", 0.6667, 0.3333, 0.4244], ["C", 0.8333, 0.6667, 0.4244], ["C", 0.8333, 0.1667, 0.4244], ["Si", 1.0, 0.5, 0.3826], ["Si", 0.1667, 0.8333, 0.3826], ["Si", 0.0, 0.0, 0.3826], ["Si", 0.1667, 0.3333, 0.3826], ["Si", 0.3333, 0.6667, 0.3826], ["Si", 0.3333, 0.1667, 0.3826], ["Si", 0.5, 0.5, 0.3826], ["Si", 0.6667, 0.8333, 0.3826], ["Si", 0.5, 1.0, 0.3826], ["Si", 0.6667, 0.3333, 0.3826], ["Si", 0.8333, 0.6667, 0.3826], ["Si", 0.8333, 0.1667, 0.3826], ["C", 0.1667, 0.6667, 0.3687], ["C", 0.3333, 0.0, 0.3687], ["C", 0.1667, 0.1667, 0.3687], ["C", 0.3333, 0.5, 0.3687], ["C", 0.5, 0.8333, 0.3687], ["C", 0.5, 0.3333, 0.3687], ["C", 0.6667, 0.6667, 0.3687], ["C", 0.8333, 0.0, 0.3687], ["C", 0.6667, 0.1667, 0.3687], ["C", 0.8333, 0.5, 0.3687], ["C", 0.0, 0.8333, 0.3687], ["C", 0.0, 0.3333, 0.3687], ["H", 0.1667, 0.6667, 0.3451], ["H", 0.3333, 0.0, 0.3451], ["H", 0.1667, 0.1667, 0.3451], ["H", 0.3333, 0.5, 0.3451], ["H", 0.5, 0.8333, 0.3451], ["H", 0.5, 0.3333, 0.3451], ["H", 0.6667, 0.6667, 0.3451], ["H", 0.8333, 0.0, 0.3451], ["H", 0.6667, 0.1667, 0.3451], ["H", 0.8333, 0.5, 0.3451], ["H", 0.0, 0.8333, 0.3451], ["H", 0.0, 0.3333, 0.3451], ["Si", 0.0008, 0.4948, 0.9995], ["Si", 0.1695, 0.8374, 0.9983], ["Si", 0.9981, 0.0053, 0.9953], ["Si", 0.1697, 0.3328, 0.0014], ["Si", 0.3349, 0.6695, 0.9986], ["Si", 0.3392, 0.1711, 0.001], ["Si", 0.503, 0.4996, 0.0009], ["Si", 0.6655, 0.8261, 0.9994], ["Si", 0.5035, 0.0024, 0.999], ["Si", 0.6693, 0.339, 0.9986], ["Si", 0.8422, 0.6697, 0.0007], ["Si", 0.8297, 0.1658, 0.9999], ["C", 0.1668, 0.6673, 0.0123], ["C", 0.336, 0.0002, 0.0132], ["C", 0.1674, 0.1655, 0.0135], ["C", 0.3361, 0.5034, 0.0136], ["C", 0.5014, 0.8337, 0.0129], ["C", 0.5044, 0.3362, 0.0147], ["C", 0.6711, 0.6651, 0.0141], ["C", 0.8306, 0.9984, 0.0126], ["C", 0.6662, 0.17, 0.0134], ["C", 0.8374, 0.5005, 0.0137], ["C", 0.0047, 0.8405, 0.0125], ["C", 0.0002, 0.3303, 0.014], ["Si", 0.1666, 0.667, 0.0549], ["Si", 0.3335, 0.9996, 0.0552], ["Si", 0.166, 0.1656, 0.0552], ["Si", 0.3339, 0.5009, 0.0555], ["Si", 0.5003, 0.8335, 0.0551], ["Si", 0.5011, 0.3339, 0.0558], ["Si", 0.6676, 0.6666, 0.0557], ["Si", 0.8332, 0.9996, 0.0548], ["Si", 0.6662, 0.1672, 0.0552], ["Si", 0.8339, 0.4998, 0.0554], ["Si", 0.0014, 0.8356, 0.0547], ["Si", 0.9997, 0.3326, 0.0556], ["C", 0.1667, 0.5, 0.0694], ["C", 0.3333, 0.8333, 0.0694], ["C", 0.1667, 1.0, 0.0694], ["C", 0.3333, 0.3333, 0.0694], ["C", 0.5, 0.6667, 0.0694], ["C", 0.5, 0.1667, 0.0694], ["C", 0.6667, 0.5, 0.0694], ["C", 0.8333, 0.8333, 0.0694], ["C", 0.6667, 1.0, 0.0694], ["C", 0.8333, 0.3333, 0.0694], ["C", 0.0, 0.6667, 0.0694], ["C", 0.0, 0.1667, 0.0694], ["Si", 0.1667, 0.5, 0.1112], ["Si", 0.3333, 0.8333, 0.1112], ["Si", 0.1667, 1.0, 0.1112], ["Si", 0.3333, 0.3333, 0.1112], ["Si", 0.5, 0.6667, 0.1112], ["Si", 0.5, 0.1667, 0.1112], ["Si", 0.6667, 0.5, 0.1112], ["Si", 0.8333, 0.8333, 0.1112], ["Si", 0.6667, 1.0, 0.1112], ["Si", 0.8333, 0.3333, 0.1112], ["Si", 0.0, 0.6667, 0.1112], ["Si", 0.0, 0.1667, 0.1112], ["C", 0.1667, 0.6667, 0.1251], ["C", 0.3333, 0.0, 0.1251], ["C", 0.1667, 0.1667, 0.1251], ["C", 0.3333, 0.5, 0.1251], ["C", 0.5, 0.8333, 0.1251], ["C", 0.5, 0.3333, 0.1251], ["C", 0.6667, 0.6667, 0.1251], ["C", 0.8333, 0.0, 0.1251], ["C", 0.6667, 0.1667, 0.1251], ["C", 0.8333, 0.5, 0.1251], ["C", 0.0, 0.8333, 0.1251], ["C", 0.0, 0.3333, 0.1251], ["Si", 0.1667, 0.6667, 0.1667], ["Si", 0.3333, 0.0, 0.1667], ["Si", 0.1667, 0.1667, 0.1667], ["Si", 0.3333, 0.5, 0.1667], ["Si", 0.5, 0.8333, 0.1667], ["Si", 0.5, 0.3333, 0.1667], ["Si", 0.6667, 0.6667, 0.1667], ["Si", 0.8333, 0.0, 0.1667], ["Si", 0.6667, 0.1667, 0.1667], ["Si", 0.8333, 0.5, 0.1667], ["Si", 0.0, 0.8333, 0.1667], ["Si", 0.0, 0.3333, 0.1667], ["C", 1.0, 0.5, 0.1805], ["C", 0.1667, 0.8333, 0.1805], ["C", 0.0, 0.0, 0.1805], ["C", 0.1667, 0.3333, 0.1805], ["C", 0.3333, 0.6667, 0.1805], ["C", 0.3333, 0.1667, 0.1805], ["C", 0.5, 0.5, 0.1805], ["C", 0.6667, 0.8333, 0.1805], ["C", 0.5, 1.0, 0.1805], ["C", 0.6667, 0.3333, 0.1805], ["C", 0.8333, 0.6667, 0.1805], ["C", 0.8333, 0.1667, 0.1805], ["Si", 1.0, 0.5, 0.2223], ["Si", 0.1667, 0.8333, 0.2223], ["Si", 0.0, 0.0, 0.2223], ["Si", 0.1667, 0.3333, 0.2223], ["Si", 0.3333, 0.6667, 0.2223], ["Si", 0.3333, 0.1667, 0.2223], ["Si", 0.5, 0.5, 0.2223], ["Si", 0.6667, 0.8333, 0.2223], ["Si", 0.5, 1.0, 0.2223], ["Si", 0.6667, 0.3333, 0.2223], ["Si", 0.8333, 0.6667, 0.2223], ["Si", 0.8333, 0.1667, 0.2223], ["C", 0.1667, 0.6667, 0.2362], ["C", 0.3333, 0.0, 0.2362], ["C", 0.1667, 0.1667, 0.2362], ["C", 0.3333, 0.5, 0.2362], ["C", 0.5, 0.8333, 0.2362], ["C", 0.5, 0.3333, 0.2362], ["C", 0.6667, 0.6667, 0.2362], ["C", 0.8333, 0.0, 0.2362], ["C", 0.6667, 0.1667, 0.2362], ["C", 0.8333, 0.5, 0.2362], ["C", 0.0, 0.8333, 0.2362], ["C", 0.0, 0.3333, 0.2362], ["H", 0.1667, 0.6667, 0.2599], ["H", 0.3333, 0.0, 0.2599], ["H", 0.1667, 0.1667, 0.2599], ["H", 0.3333, 0.5, 0.2599], ["H", 0.5, 0.8333, 0.2599], ["H", 0.5, 0.3333, 0.2599], ["H", 0.6667, 0.6667, 0.2599], ["H", 0.8333, 0.0, 0.2599], ["H", 0.6667, 0.1667, 0.2599], ["H", 0.8333, 0.5, 0.2599], ["H", 0.0, 0.8333, 0.2599], ["H", 0.0, 0.3333, 0.2599], ["O", 0.5063, 0.55, 0.8986], ["Y", 0.5223, 0.6764, 0.7481], ["Y", 0.6885, 0.6222, 0.9339], ["O", 0.3574, 0.1846, 0.9656], ["Y", 0.5185, 0.8229, 0.6702], ["Y", 0.5971, 0.7716, 0.8745], ["N", 0.9902, 0.0183, 0.9575], ["Y", 0.6327, 0.4014, 0.7919], ["O", 0.1746, 0.8385, 0.9611], ["O", 0.9937, 0.8744, 0.7822], ["O", 0.156, 0.5102, 0.9101], ["Y", 0.9688, 0.3029, 0.667], ["O", 0.8214, 0.5715, 0.9027], ["O", 0.2663, 0.3078, 0.7073], ["O", 0.7696, 0.9456, 0.8495], ["O", 0.7942, 0.1557, 0.6403], ["O", 0.6025, 0.2386, 0.8806], ["O", 0.1563, 0.3906, 0.8353], ["O", 0.3561, 0.0919, 0.7008], ["N", 0.9963, 0.0248, 0.643], ["Y", 0.4428, 0.2813, 0.7313], ["O", 0.504, 0.5006, 0.9646], ["O", 0.3312, 0.5892, 0.7786], ["Y", 0.3464, 0.7526, 0.8124], ["O", 0.9704, 0.9948, 0.7158], ["N", 0.3853, 0.7067, 0.7144], ["O", 0.3229, 0.6679, 0.6436], ["Y", 0.3403, 0.4976, 0.9364], ["O", 0.8064, 0.6918, 0.8418], ["Y", 0.7784, 0.9763, 0.9344], ["O", 0.8894, 0.212, 0.7129], ["O", 0.37, 0.6554, 0.8564], ["Y", 0.751, 0.9921, 0.7238], ["N", 0.4399, 0.3507, 0.8328], ["O", 0.8584, 0.6693, 0.9645], ["O", 0.6718, 0.335, 0.6387], ["O", 0.016, 0.3901, 0.7586], ["N", 0.843, 0.5623, 0.7625], ["Y", 0.5847, 0.0539, 0.7891], ["Y", 0.1778, 0.6023, 0.7421], ["Y", 0.5377, 0.1525, 0.6686], ["O", 0.7901, 0.8193, 0.9043], ["N", 0.34, 0.8912, 0.7746], ["Y", 0.9632, 0.827, 0.8745], ["O", 0.1398, 0.7727, 0.7213], ["O", 0.561, 0.9089, 0.904], ["O", 0.999, 0.4778, 0.9631], ["O", 0.7933, 0.1458, 0.8126], ["O", 0.6571, 0.7989, 0.9633], ["O", 0.5014, 0.4703, 0.7627], ["Y", 0.3745, 0.9261, 0.7264], ["O", 0.3707, 0.1788, 0.6401], ["O", 0.2704, 0.1876, 0.765], ["Y", 0.006, 0.6432, 0.9342], ["O", 0.8176, 0.1829, 0.9051], ["Y", 0.8547, 0.8443, 0.6679], ["Y", 0.616, 0.1894, 0.9295], ["N", 0.4792, 0.9946, 0.8344], ["Y", 0.9459, 0.7716, 0.7359], ["Y", 0.8081, 0.3661, 0.7346], ["O", 0.5827, 0.0123, 0.6993], ["Y", 0.7088, 0.1221, 0.8593], ["Y", 0.6913, 0.5065, 0.6658], ["Y", 0.3149, 0.4064, 0.8674], ["Y", 0.9767, 0.3617, 0.8066], ["O", 0.6776, 0.7834, 0.7037], ["Y", 0.0814, 0.2176, 0.7392], ["O", 0.3364, 0.674, 0.9617], ["N", 0.5073, 0.5185, 0.6468], ["Y", 0.3172, 0.4904, 0.6757], ["O", 0.8876, 0.672, 0.6894], ["O", 0.0485, 0.1885, 0.7883], ["O", 0.3775, 0.0582, 0.9126], ["O", 0.9834, 0.496, 0.6417], ["O", 0.0993, 0.4925, 0.6979], ["N", 0.1378, 0.7783, 0.8934], ["O", 0.6407, 0.3499, 0.7005], ["Y", 0.2979, 0.37, 0.7966], ["O", 0.1768, 0.3388, 0.9652], ["Y", 0.8713, 0.986, 0.8064], ["Y", 0.1942, 0.1155, 0.6696], ["Y", 0.1441, 0.6018, 0.8687], ["Y", 0.3706, 0.0757, 0.8641], ["Y", 0.0069, 0.3055, 0.9335], ["O", 0.5091, 0.0038, 0.9624], ["Y", 0.2003, 0.0915, 0.9344], ["O", 0.8179, 0.1689, 0.9636], ["O", 0.2125, 0.2744, 0.9074], ["O", 0.4926, 0.9758, 0.6394], ["Y", 0.683, 0.4563, 0.8628], ["O", 0.6806, 0.8365, 0.6398], ["O", 0.6803, 0.9039, 0.7696], ["Y", 0.9359, 0.6611, 0.8075], ["O", 0.1188, 0.6367, 0.8196], ["N", 0.8038, 0.422, 0.8265], ["N", 0.6019, 0.229, 0.7602], ["N", 0.1558, 0.8662, 0.6456], ["Y", 0.2237, 0.0075, 0.7942], ["O", 0.1415, 0.9806, 0.8411], ["Y", 0.0966, 0.682, 0.6733], ["N", 0.1666, 0.3271, 0.6456], ["O", 0.6728, 0.3515, 0.9624], ["Y", 0.3539, 0.8527, 0.9287]]}, "structure_after_r2scan": {"lattice_angstrom": [[9.228, 5.328, 0.0], [-9.228, 5.328, 0.0], [0.0, 0.0, 45.302]], "sites_fractional": [["Si", 0.9993, 0.4949, 0.6057], ["Si", 0.1596, 0.8392, 0.6091], ["Si", 0.0023, 0.0154, 0.607], ["Si", 0.1709, 0.3313, 0.6074], ["Si", 0.3261, 0.6621, 0.6063], ["Si", 0.3432, 0.1688, 0.6047], ["Si", 0.4996, 0.5043, 0.6094], ["Si", 0.6772, 0.8367, 0.6042], ["Si", 0.4924, 0.9895, 0.6038], ["Si", 0.6642, 0.3363, 0.6043], ["Si", 0.8344, 0.6675, 0.5959], ["Si", 0.8203, 0.1632, 0.6052], ["C", 0.1629, 0.6689, 0.5931], ["C", 0.3296, 0.9959, 0.5912], ["C", 0.1735, 0.1686, 0.5915], ["C", 0.3329, 0.5008, 0.5925], ["C", 0.5008, 0.8266, 0.5919], ["C", 0.5017, 0.3404, 0.5914], ["C", 0.6656, 0.6652, 0.5909], ["C", 0.8338, 0.0053, 0.5905], ["C", 0.6575, 0.1652, 0.5908], ["C", 0.835, 0.4994, 0.5908], ["C", 0.9974, 0.8396, 0.5918], ["C", 0.9975, 0.3284, 0.5923], ["Si", 0.1666, 0.6674, 0.5505], ["Si", 0.3322, 0.9986, 0.5498], ["Si", 0.1679, 0.1673, 0.55], ["Si", 0.3332, 0.4994, 0.5505], ["Si", 0.5, 0.8316, 0.5497], ["Si", 0.4994, 0.3347, 0.5498], ["Si", 0.6652, 0.6658, 0.5486], ["Si", 0.8339, 0.0018, 0.5494], ["Si", 0.6643, 0.166, 0.5493], ["Si", 0.8337, 0.4992, 0.5483], ["Si", 0.0003, 0.8355, 0.549], ["Si", 0.0003, 0.3321, 0.5502], ["C", 0.1667, 0.5, 0.5356], ["C", 0.3333, 0.8333, 0.5356], ["C", 0.1667, 1.0, 0.5356], ["C", 0.3333, 0.3333, 0.5356], ["C", 0.5, 0.6667, 0.5356], ["C", 0.5, 0.1667, 0.5356], ["C", 0.6667, 0.5, 0.5356], ["C", 0.8333, 0.8333, 0.5356], ["C", 0.6667, 1.0, 0.5356], ["C", 0.8333, 0.3333, 0.5356], ["C", 0.0, 0.6667, 0.5356], ["C", 0.0, 0.1667, 0.5356], ["Si", 0.1667, 0.5, 0.4938], ["Si", 0.3333, 0.8333, 0.4938], ["Si", 0.1667, 1.0, 0.4938], ["Si", 0.3333, 0.3333, 0.4938], ["Si", 0.5, 0.6667, 0.4938], ["Si", 0.5, 0.1667, 0.4938], ["Si", 0.6667, 0.5, 0.4938], ["Si", 0.8333, 0.8333, 0.4938], ["Si", 0.6667, 1.0, 0.4938], ["Si", 0.8333, 0.3333, 0.4938], ["Si", 0.0, 0.6667, 0.4938], ["Si", 0.0, 0.1667, 0.4938], ["C", 0.1667, 0.6667, 0.4798], ["C", 0.3333, 0.0, 0.4798], ["C", 0.1667, 0.1667, 0.4798], ["C", 0.3333, 0.5, 0.4798], ["C", 0.5, 0.8333, 0.4798], ["C", 0.5, 0.3333, 0.4798], ["C", 0.6667, 0.6667, 0.4798], ["C", 0.8333, 0.0, 0.4798], ["C", 0.6667, 0.1667, 0.4798], ["C", 0.8333, 0.5, 0.4798], ["C", 0.0, 0.8333, 0.4798], ["C", 0.0, 0.3333, 0.4798], ["Si", 0.1667, 0.6667, 0.4382], ["Si", 0.3333, 0.0, 0.4382], ["Si", 0.1667, 0.1667, 0.4382], ["Si", 0.3333, 0.5, 0.4382], ["Si", 0.5, 0.8333, 0.4382], ["Si", 0.5, 0.3333, 0.4382], ["Si", 0.6667, 0.6667, 0.4382], ["Si", 0.8333, 0.0, 0.4382], ["Si", 0.6667, 0.1667, 0.4382], ["Si", 0.8333, 0.5, 0.4382], ["Si", 0.0, 0.8333, 0.4382], ["Si", 0.0, 0.3333, 0.4382], ["C", 1.0, 0.5, 0.4244], ["C", 0.1667, 0.8333, 0.4244], ["C", 0.0, 0.0, 0.4244], ["C", 0.1667, 0.3333, 0.4244], ["C", 0.3333, 0.6667, 0.4244], ["C", 0.3333, 0.1667, 0.4244], ["C", 0.5, 0.5, 0.4244], ["C", 0.6667, 0.8333, 0.4244], ["C", 0.5, 1.0, 0.4244], ["C", 0.6667, 0.3333, 0.4244], ["C", 0.8333, 0.6667, 0.4244], ["C", 0.8333, 0.1667, 0.4244], ["Si", 1.0, 0.5, 0.3826], ["Si", 0.1667, 0.8333, 0.3826], ["Si", 0.0, 0.0, 0.3826], ["Si", 0.1667, 0.3333, 0.3826], ["Si", 0.3333, 0.6667, 0.3826], ["Si", 0.3333, 0.1667, 0.3826], ["Si", 0.5, 0.5, 0.3826], ["Si", 0.6667, 0.8333, 0.3826], ["Si", 0.5, 1.0, 0.3826], ["Si", 0.6667, 0.3333, 0.3826], ["Si", 0.8333, 0.6667, 0.3826], ["Si", 0.8333, 0.1667, 0.3826], ["C", 0.1667, 0.6667, 0.3687], ["C", 0.3333, 0.0, 0.3687], ["C", 0.1667, 0.1667, 0.3687], ["C", 0.3333, 0.5, 0.3687], ["C", 0.5, 0.8333, 0.3687], ["C", 0.5, 0.3333, 0.3687], ["C", 0.6667, 0.6667, 0.3687], ["C", 0.8333, 0.0, 0.3687], ["C", 0.6667, 0.1667, 0.3687], ["C", 0.8333, 0.5, 0.3687], ["C", 0.0, 0.8333, 0.3687], ["C", 0.0, 0.3333, 0.3687], ["H", 0.1667, 0.6667, 0.3451], ["H", 0.3333, 0.0, 0.3451], ["H", 0.1667, 0.1667, 0.3451], ["H", 0.3333, 0.5, 0.3451], ["H", 0.5, 0.8333, 0.3451], ["H", 0.5, 0.3333, 0.3451], ["H", 0.6667, 0.6667, 0.3451], ["H", 0.8333, 0.0, 0.3451], ["H", 0.6667, 0.1667, 0.3451], ["H", 0.8333, 0.5, 0.3451], ["H", 0.0, 0.8333, 0.3451], ["H", 0.0, 0.3333, 0.3451], ["Si", 0.9987, 0.4945, 0.0002], ["Si", 0.1681, 0.8346, 0.999], ["Si", 0.9993, 0.004, 0.9957], ["Si", 0.1691, 0.3325, 0.0014], ["Si", 0.3341, 0.6673, 0.9996], ["Si", 0.337, 0.1695, 0.001], ["Si", 0.5016, 0.4983, 0.0007], ["Si", 0.6649, 0.8253, 0.9996], ["Si", 0.5025, 0.0011, 0.0], ["Si", 0.6673, 0.3361, 0.9984], ["Si", 0.8405, 0.6673, 0.0005], ["Si", 0.8285, 0.1644, 0.0002], ["C", 0.166, 0.6656, 0.0129], ["C", 0.3345, 0.9992, 0.0134], ["C", 0.1667, 0.1653, 0.0136], ["C", 0.3354, 0.5017, 0.0139], ["C", 0.5011, 0.8326, 0.0133], ["C", 0.5029, 0.3347, 0.0144], ["C", 0.6701, 0.6638, 0.0139], ["C", 0.8309, 0.9976, 0.0125], ["C", 0.6659, 0.1688, 0.0136], ["C", 0.8349, 0.4987, 0.0138], ["C", 0.0032, 0.8379, 0.0125], ["C", 0.9993, 0.3295, 0.0139], ["Si", 0.1664, 0.6666, 0.0551], ["Si", 0.3332, 0.9995, 0.0553], ["Si", 0.1659, 0.1656, 0.0552], ["Si", 0.3338, 0.5004, 0.0556], ["Si", 0.5003, 0.8333, 0.0553], ["Si", 0.501, 0.3338, 0.0556], ["Si", 0.6675, 0.6661, 0.0555], ["Si", 0.8331, 0.9994, 0.0548], ["Si", 0.6662, 0.1672, 0.0553], ["Si", 0.8332, 0.4993, 0.0554], ["Si", 0.0009, 0.8351, 0.0547], ["Si", 0.9995, 0.3323, 0.0556], ["C", 0.1667, 0.5, 0.0694], ["C", 0.3333, 0.8333, 0.0694], ["C", 0.1667, 1.0, 0.0694], ["C", 0.3333, 0.3333, 0.0694], ["C", 0.5, 0.6667, 0.0694], ["C", 0.5, 0.1667, 0.0694], ["C", 0.6667, 0.5, 0.0694], ["C", 0.8333, 0.8333, 0.0694], ["C", 0.6667, 1.0, 0.0694], ["C", 0.8333, 0.3333, 0.0694], ["C", 0.0, 0.6667, 0.0694], ["C", 0.0, 0.1667, 0.0694], ["Si", 0.1667, 0.5, 0.1112], ["Si", 0.3333, 0.8333, 0.1112], ["Si", 0.1667, 1.0, 0.1112], ["Si", 0.3333, 0.3333, 0.1112], ["Si", 0.5, 0.6667, 0.1112], ["Si", 0.5, 0.1667, 0.1112], ["Si", 0.6667, 0.5, 0.1112], ["Si", 0.8333, 0.8333, 0.1112], ["Si", 0.6667, 1.0, 0.1112], ["Si", 0.8333, 0.3333, 0.1112], ["Si", 0.0, 0.6667, 0.1112], ["Si", 0.0, 0.1667, 0.1112], ["C", 0.1667, 0.6667, 0.1251], ["C", 0.3333, 0.0, 0.1251], ["C", 0.1667, 0.1667, 0.1251], ["C", 0.3333, 0.5, 0.1251], ["C", 0.5, 0.8333, 0.1251], ["C", 0.5, 0.3333, 0.1251], ["C", 0.6667, 0.6667, 0.1251], ["C", 0.8333, 0.0, 0.1251], ["C", 0.6667, 0.1667, 0.1251], ["C", 0.8333, 0.5, 0.1251], ["C", 0.0, 0.8333, 0.1251], ["C", 0.0, 0.3333, 0.1251], ["Si", 0.1667, 0.6667, 0.1667], ["Si", 0.3333, 0.0, 0.1667], ["Si", 0.1667, 0.1667, 0.1667], ["Si", 0.3333, 0.5, 0.1667], ["Si", 0.5, 0.8333, 0.1667], ["Si", 0.5, 0.3333, 0.1667], ["Si", 0.6667, 0.6667, 0.1667], ["Si", 0.8333, 0.0, 0.1667], ["Si", 0.6667, 0.1667, 0.1667], ["Si", 0.8333, 0.5, 0.1667], ["Si", 0.0, 0.8333, 0.1667], ["Si", 0.0, 0.3333, 0.1667], ["C", 1.0, 0.5, 0.1805], ["C", 0.1667, 0.8333, 0.1805], ["C", 0.0, 0.0, 0.1805], ["C", 0.1667, 0.3333, 0.1805], ["C", 0.3333, 0.6667, 0.1805], ["C", 0.3333, 0.1667, 0.1805], ["C", 0.5, 0.5, 0.1805], ["C", 0.6667, 0.8333, 0.1805], ["C", 0.5, 1.0, 0.1805], ["C", 0.6667, 0.3333, 0.1805], ["C", 0.8333, 0.6667, 0.1805], ["C", 0.8333, 0.1667, 0.1805], ["Si", 1.0, 0.5, 0.2223], ["Si", 0.1667, 0.8333, 0.2223], ["Si", 0.0, 0.0, 0.2223], ["Si", 0.1667, 0.3333, 0.2223], ["Si", 0.3333, 0.6667, 0.2223], ["Si", 0.3333, 0.1667, 0.2223], ["Si", 0.5, 0.5, 0.2223], ["Si", 0.6667, 0.8333, 0.2223], ["Si", 0.5, 1.0, 0.2223], ["Si", 0.6667, 0.3333, 0.2223], ["Si", 0.8333, 0.6667, 0.2223], ["Si", 0.8333, 0.1667, 0.2223], ["C", 0.1667, 0.6667, 0.2362], ["C", 0.3333, 0.0, 0.2362], ["C", 0.1667, 0.1667, 0.2362], ["C", 0.3333, 0.5, 0.2362], ["C", 0.5, 0.8333, 0.2362], ["C", 0.5, 0.3333, 0.2362], ["C", 0.6667, 0.6667, 0.2362], ["C", 0.8333, 0.0, 0.2362], ["C", 0.6667, 0.1667, 0.2362], ["C", 0.8333, 0.5, 0.2362], ["C", 0.0, 0.8333, 0.2362], ["C", 0.0, 0.3333, 0.2362], ["H", 0.1667, 0.6667, 0.2599], ["H", 0.3333, 0.0, 0.2599], ["H", 0.1667, 0.1667, 0.2599], ["H", 0.3333, 0.5, 0.2599], ["H", 0.5, 0.8333, 0.2599], ["H", 0.5, 0.3333, 0.2599], ["H", 0.6667, 0.6667, 0.2599], ["H", 0.8333, 0.0, 0.2599], ["H", 0.6667, 0.1667, 0.2599], ["H", 0.8333, 0.5, 0.2599], ["H", 0.0, 0.8333, 0.2599], ["H", 0.0, 0.3333, 0.2599], ["O", 0.5085, 0.5553, 0.8985], ["Y", 0.5384, 0.6465, 0.7468], ["Y", 0.687, 0.6176, 0.9334], ["O", 0.3502, 0.1816, 0.9656], ["Y", 0.5215, 0.8019, 0.6653], ["Y", 0.5944, 0.7809, 0.8746], ["N", 0.9954, 0.0176, 0.9577], ["Y", 0.6529, 0.3775, 0.7917], ["O", 0.1726, 0.8319, 0.9618], ["O", 0.9987, 0.8397, 0.7787], ["O", 0.1449, 0.5216, 0.9133], ["Y", 0.9774, 0.2745, 0.6663], ["O", 0.827, 0.574, 0.9009], ["O", 0.2852, 0.2899, 0.7071], ["O", 0.8052, 0.9162, 0.8498], ["O", 0.7855, 0.1555, 0.6408], ["O", 0.5969, 0.2174, 0.8793], ["O", 0.1806, 0.3658, 0.8312], ["O", 0.3778, 0.0707, 0.6992], ["N", 0.0043, 0.037, 0.6441], ["Y", 0.4577, 0.2515, 0.7317], ["O", 0.5017, 0.5005, 0.9642], ["O", 0.3478, 0.5628, 0.7769], ["Y", 0.352, 0.7138, 0.8117], ["O", 0.9934, 0.9693, 0.7103], ["N", 0.4059, 0.6861, 0.7123], ["O", 0.3141, 0.659, 0.6435], ["Y", 0.3385, 0.4971, 0.9357], ["O", 0.8229, 0.663, 0.8381], ["Y", 0.7869, 0.9742, 0.935], ["O", 0.9028, 0.1767, 0.7135], ["O", 0.3631, 0.6348, 0.8583], ["Y", 0.764, 0.9509, 0.7197], ["N", 0.4756, 0.3668, 0.8308], ["O", 0.8567, 0.6647, 0.9642], ["O", 0.6758, 0.3524, 0.6403], ["O", 0.0384, 0.3646, 0.7577], ["N", 0.8654, 0.5281, 0.7615], ["Y", 0.5955, 0.0183, 0.7889], ["Y", 0.1912, 0.5801, 0.741], ["Y", 0.5679, 0.1475, 0.667], ["O", 0.786, 0.8133, 0.9044], ["N", 0.3498, 0.858, 0.7735], ["Y", 0.9445, 0.8133, 0.8719], ["O", 0.1526, 0.7497, 0.7195], ["O", 0.5576, 0.9055, 0.9063], ["O", 0.9939, 0.4793, 0.9638], ["O", 0.8064, 0.1151, 0.8114], ["O", 0.6588, 0.7998, 0.9635], ["O", 0.5226, 0.4438, 0.7616], ["Y", 0.3911, 0.9013, 0.7248], ["O", 0.3794, 0.1708, 0.6403], ["O", 0.2841, 0.1605, 0.7641], ["Y", 0.0095, 0.6443, 0.9338], ["O", 0.824, 0.1786, 0.904], ["Y", 0.895, 0.8348, 0.6646], ["Y", 0.615, 0.1782, 0.9294], ["N", 0.5003, 0.9514, 0.836], ["Y", 0.9436, 0.7323, 0.7327], ["Y", 0.8236, 0.3311, 0.7343], ["O", 0.6023, 0.9874, 0.6968], ["Y", 0.7267, 0.1375, 0.8574], ["Y", 0.6796, 0.4999, 0.6738], ["Y", 0.3346, 0.4031, 0.8659], ["Y", 0.9941, 0.3319, 0.8055], ["O", 0.7129, 0.7221, 0.7085], ["Y", 0.095, 0.1904, 0.7388], ["O", 0.3362, 0.6704, 0.9629], ["N", 0.5182, 0.5316, 0.6473], ["Y", 0.321, 0.4748, 0.6769], ["O", 0.9023, 0.6425, 0.6854], ["O", 0.0584, 0.1545, 0.7869], ["O", 0.378, 0.0529, 0.9141], ["O", 0.9875, 0.4775, 0.6416], ["O", 0.1044, 0.4664, 0.6976], ["N", 0.1528, 0.788, 0.8909], ["O", 0.6567, 0.3291, 0.702], ["Y", 0.3193, 0.3477, 0.7954], ["O", 0.1757, 0.34, 0.9651], ["Y", 0.8815, 0.9564, 0.8048], ["Y", 0.2083, 0.1002, 0.6706], ["Y", 0.1434, 0.5973, 0.8699], ["Y", 0.3569, 0.0062, 0.8663], ["Y", 0.0033, 0.3094, 0.9348], ["O", 0.5084, 0.0024, 0.9636], ["Y", 0.2021, 0.0951, 0.9332], ["O", 0.8158, 0.165, 0.9636], ["O", 0.2179, 0.2852, 0.9068], ["O", 0.4826, 0.9603, 0.6397], ["Y", 0.6878, 0.4386, 0.8616], ["O", 0.705, 0.8351, 0.6402], ["O", 0.693, 0.8785, 0.7663], ["Y", 0.9541, 0.6369, 0.8056], ["O", 0.1263, 0.6043, 0.8195], ["N", 0.8121, 0.3801, 0.829], ["N", 0.6159, 0.2, 0.761], ["N", 0.1297, 0.8489, 0.6459], ["Y", 0.2267, 0.9738, 0.7911], ["O", 0.1564, 0.9535, 0.8372], ["Y", 0.1117, 0.661, 0.6713], ["N", 0.1792, 0.3272, 0.6448], ["O", 0.6686, 0.3426, 0.962], ["Y", 0.3543, 0.8467, 0.9322]]}, "definitions": "The barrier for holes is the channel's valence edge less the insulator's, and that for electrons is the insulator's conduction edge less the channel's. By our own rule, the glass's valence edge passes over one filled level for every 20 anions, which in oxides usually puts it 0.2 to 0.7 eV under the highest, and with nitrogen can put it further. Its conduction edge passes over up to as many empty levels that are spread over fewer than ten atoms.", "run_times": ["r²SCAN and HSE06 on the channel's crystal (8 atoms): 8 s on 16 vCPUs (Intel Xeon).", "melt, quench and vibrations of the glass with PET-MAD, 6 runs (97 atoms): 2,168 to 2,797 s each on 4 vCPUs (AMD EPYC).", "r²SCAN relaxation of the glass in the DFT code, 6 runs (97 atoms): 116 to 589 s each on 16 vCPUs (AMD EPYC, Intel Xeon).", "levels of the glass in the DFT code, once with HSE06 and twice with dielectric-dependent PBE0, 6 runs (97 atoms): 223 to 347 s each on 16 vCPUs (AMD EPYC).", "melt and quench of the insulator on the channel with PET-MAD, 10 runs (271 atoms): 733 to 3,732 s each on 16 vCPUs (AMD EPYC, Intel Xeon).", "r²SCAN relaxation of the stack in the DFT code, 10 runs (367 atoms): 246 to 896 s each on 16 vCPUs (Intel Xeon)."]}